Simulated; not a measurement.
{"formula": "YFeRuGe2", "space_group": "I-4m2", "property": "magnetocrystalline anisotropy and orbital moments", "method": {"name": "r²SCAN with spin–orbit coupling, in the projected form, by second variation, summed by tetrahedra", "program": "dft", "known_error": "On 20 ferromagnetic metals in our tests, given their measured structures and orders, it had the measured easy direction for 16 and the anisotropy constant within a factor of two for 10, but another order can reverse its sign. r²SCAN has no unique form for spins that can tilt. On 60 random magnets with small cells, in the DFT code but with smearing, older PAW data and coarser k-meshes, the spin–orbit part in its multicollinear form, which we trust less, differed from the projected form's by a median of 21%, and had the other sign for 6. In the projected form, second variation came within 10% of self-consistent runs for 56 of the 58 of those that had both."}, "notes": ["These values belong to the calculated collinear order, which may well not be the real one, and another order would have others.", "In the calculated order, spins are opposed in half of the Fe–Fe pairs at 3.99 Å and in all at 5.64 Å. The real crystal's pattern can be another.", "The anisotropy is for 0 K, and includes the dipolar energy. We haven't tested the orbital moments against measurements.", "The remaining notes are on the crystal's structure and ground state.", "r²SCAN puts the magnetic metals Cr, Fe and Co too low in energy beside many of their compounds, so one that has been made can seem unstable, most of all where that element is among its competing phases.", "r²SCAN can give a metal moments that are too large, or that the real one lacks, and can choose the wrong order."], "structure": {"cell": {"a": 3.985, "c": 10.737}, "sites": [["Y", "2a", 0, 0, 0], ["Fe", "2c", 0, 0.5, 0.25], ["Ru", "2d", 0, 0.5, 0.75], ["Ge", "4e", 0, 0, 0.3823]], "relaxed_in": "r²SCAN", "starting_structure": "a calculated one from the Open Quantum Materials Database"}, "values": {"anisotropy_constant_MJ_per_m3": -0.55, "anisotropy_energy_meV_per_magnetic_atom": -0.3, "easy_plane_at_right_angles_to": "c", "direction_is_clear_of_the_k_point_error": true, "orbital_moments_μB": {"spins along c": {"Fe": 0.054}, "spins along a": {"Fe": 0.079}}}, "ground_state": {"method": "r²SCAN", "program": "dft", "energy_above_hull_meV_per_atom": 24, "magnetic_order": "antiferromagnetic"}, "notes_on_the_results": {"notes": ["Spin–orbit coupling is added to the collinear state by second variation. In r²SCAN the spin moments within atomic spheres are Fe ±2.79 μB.", "The spins lie in the plane at right angles to c. Along c they cost 0.295 meV per magnetic atom more, so K = −0.55 MJ/m³, to within about 0.03 from the k-points and how they are summed. Within the plane, a is easier than b by 0.051 meV per magnetic atom. The order has less symmetry than the crystal, and this is for the domain whose spins are reversed by the shortest step along a and kept by that along b.", "In meV per magnetic atom, the energy along a less that along c is made of −0.318 from spin–orbit coupling in second variation with smearing, +0.003 from removing the smearing and +0.021 from the dipolar fields between the atoms (without a sample's shape). Half the change in each element's spin–orbit energy is Y −0.050, Fe −0.087, Ru −0.145, Ge −0.023. That splits what two elements cause together equally between them, and would add up to the first part if second order were exact.", "Orbital moments are means over a site's atoms, projected on orthogonalised (Löwdin) atomic orbitals, in second variation, and positive where parallel to the atom's spin.", "The dipolar part is summed over the spin density of the run without spin–orbit coupling. It leaves out each atom's field on itself, taking an atom to be all the points that lie nearest to it. With touching spheres as the atoms, it would be +0.020 meV per magnetic atom, in place of +0.021.", "In its projected form, r²SCAN sees the spin density only along the direction that is being tested, so a tilt of the spins away from that direction has no exchange field.", "The finest k-mesh has 2,304 points. The directions' energies are summed on it by tetrahedra, which have no smearing but converge more slowly with the k-mesh. The density, the spin and orbital moments and the elements' shares have a Gaussian smearing of 0.1 eV. The PAW data and the cutoff, of 561 eV, are the defaults of the DFT code."]}, "run_times": {"this_property": ["r²SCAN single point (10 atoms, 288 k-points, spin-polarised): 26 s on 8 vCPUs (Intel Xeon).", "NumPy and SciPy, dipolar sum over the spin density: 3 s on 8 vCPUs (Intel Xeon).", "r²SCAN single point with force-theorem magnetic anisotropy, continued from the converged state (10 atoms, 288 k-points, 2,304-point k-mesh for the non-self-consistent bands, spin-polarised): 8.0 min on 8 vCPUs (Intel Xeon).", "Together these used 68 vCPU-minutes."]}}